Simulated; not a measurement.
{"compound": "Ta(NEt2)5", "formula": "C20H50N5Ta", "g_per_mol": 541.6, "ligands_with_charges_guessed_from_their_bond_lengths": {"NEt2": "CC[N-]CC, bound by 1 N in the start"}, "crystal": "This packing is hypothetical. The start is the measured structure of Nb(NEt2)5 (at 173 K, Shu-Jian Chen et al., 2010, doi:10.1021/ic901889m; COD 4315433), with its Nb replaced by Ta. A real crystal of the compound, if there is one, may pack or join in another way, which would probably make it less volatile. As it's used here, it's in P1 and is made of molecules, with 3 C20H50N5Ta in a primitive cell.", "method": "Plane-wave PAW DFT in VASP 6.6.1, at 520 eV, without spin–orbit coupling. rev-vdW-DF2 relaxed the crystal, with its cell and in its starting symmetry unless a mode at Γ proved clearly unstable, and the free molecule. r²SCAN-D4, r²SCAN+rVV10 and, in all but the dearest crystals, PBE0-D4 are single points on those structures. The compound is taken to stay this crystal and to evaporate whole: melting, other crystal forms, the loss of a ligand and decomposition weren't calculated, so a value doesn't show that it can be sublimed. Each molecule is in a cube that keeps it over 9 Å from its images, with a dipole correction. The crystal's k-mesh is 2×2×1 for its energies, in a primitive cell of 9.2×10.0×22.2 Å, and repeats over at least 10.5 Å for its relaxation. PBE0's exact exchange is cut off at 7 Å in both phases. No larger or smaller molecule was tried in the vapour. Its vibrations weren't calculated, so it has no vapour pressure, and the crystal's stability is untested.", "known_errors": ["In a check against measurements, rev-vdW-DF2 met our marks for enthalpies and temperatures, but missed our mark for changes between like compounds. They're mostly halides, carbonyls, cyclopentadienyls and β-diketonates, with no amide or alkoxide. Some vibrations, single points and gases' shapes were redone after its first scores.", "On 69 measured crystals the enthalpy's mean error was 13% in rev-vdW-DF2, 13% in r²SCAN-D4, 19% in r²SCAN+rVV10 and 11% in PBE0-D4, with biases of +8%, +3%, +17% and +3%. Part of that is the measurements', as two of one compound differ by 13% on average, in the 39 that have several. In rev-vdW-DF2 the change between 92 like pairs was off by 14 kJ/mol (81% of its mean size), with the right sign in 40 of the 53 changes of 10 kJ/mol or more.", "On 29, the kelvins at which a measured pressure is reached were off by 8%, 12%, 8% and 12%, in that order of methods, and the pressures by a mean 1.0, 1.6, 1.0 and 1.7 powers of ten. For the 16 metal-organics, hypothetical packings included, log10 of the calculated pressure over the measured one averaged +1.2, +1.9, +0.1 and +2.4, and 9 M(acac)3's entropies of sublimation were 12 to 20% too high, which r²SCAN+rVV10's high enthalpies offset.", "Hypothetical packings were off by 24% in 25 enthalpies and 15% in 6 temperatures, in rev-vdW-DF2. The worst temperature, ZrBr4's, was off by -44%.", "A second DFT program, our DFT code, repeated 44 early crystals' static energies on the same structures. It differed by a mean 1.5% in r²SCAN+rVV10, but was always lower in rev-vdW-DF2: by 4 to 7% for compounds with carbon, and by up to 18% for halides.", "In small crystals, 680 eV (six tested) or finer grids (five) moved the static energies by 0.6% at most. Another 3 Å on the least vacuum and the mesh's least repeat (eleven) moved them by up to 0.3%, or 2% in SbI3. A larger cell for the vibrations moved six crystals' entropies by up to 1.6%, and their lowest optical modes by up to 7%, but in 39 whose first cell had forces of over 0.04 eV/Å it moved the entropy by up to 6%, and in 17 of those a low mode by 10 to 58%. ", "For a random 30 early molecules of over 35 atoms, a longer search of the gas's shapes, from another seed, gained at most 0.6 kJ/mol (0.3% of the static energy). "], "spin": {"net_unpaired_electrons": "0", "about": "No other spin of the crystal's own molecule was calculated."}, "sublimation": [{"change": "Ta(NEt2)5, crystal → Ta(NEt2)5, gas", "static_energy_kJ_per_mol": {"rev-vdW-DF2": 139.9, "r²SCAN-D4": 120.1, "r²SCAN+rVV10": 145.1, "PBE0-D4": 108.3, "range": "36.8 kJ/mol, 29% of their mean size"}, "enthalpy_at_298_K_kJ_per_mol_guessed_as_2RT_less": {"rev-vdW-DF2": 134.9, "r²SCAN-D4": 115.2, "r²SCAN+rVV10": 140.1, "PBE0-D4": 103.4, "range": "36.7 kJ/mol, 30% of their mean size"}}], "parts_of_the_first_static_energy_kJ_per_mol": {"parting_the_rigid_molecules_in_rev-vdW-DF2": 145.3, "their_relaxing_in_the_gas_in_rev-vdW-DF2": -5.4, "the_D4_term_of_r²SCAN-D4": 85.6, "the_D4_term_of_PBE0-D4": 132.0}, "in_rev-vdW-DF2": {"mean_bonds_Å": {"relaxed_crystal": {"Ta–N": 2.044}, "gas": {"Ta–N": 2.045}}, "crystal": {"density_g_per_cm3": 1.466, "short_contacts_between_molecules_Å": {"H···H": 2.08, "C···H": 2.72, "C···C": 3.55}, "space_group": "P1", "hall_symbol": "P 1", "cell_Å_and_degrees": [9.181, 10.002, 22.204, 82.675, 84.3, 65.691], "fractional_sites": "Ta 0.7855 0.1588 0.1099; Ta 0.5199 0.8164 0.7870; Ta 0.2181 0.4752 0.4548; N 0.7078 0.0803 0.1934; N 0.8652 0.2336 0.0258; N 0.5623 0.2228 0.0828; N 0.8366 0.3055 0.1477; N 0.9550 0.9561 0.1002; N 0.4362 0.7390 0.8697; N 0.6008 0.8943 0.7042; N 0.7419 0.7512 0.8155; N 0.4686 0.6725 0.7473; N 0.3514 0.0194 0.7972; N 0.1407 0.4018 0.5395; N 0.2917 0.5552 0.3707; N 0.4435 0.4088 0.4802; N 0.0507 0.6785 0.4656; N 0.1663 0.3275 0.4180; C 0.5039 0.9816 0.2376; C 0.8139 0.0637 0.2964; C 0.0295 0.3753 0.9811; C 0.7861 0.2270 0.9205; C 0.3236 0.4648 0.0902; C 0.4581 0.1181 0.0093; C 0.6702 0.5719 0.1636; C 0.0698 0.2849 0.2037; C 0.8964 0.7681 0.0549; C 0.2355 0.8790 0.1316; C 0.5445 0.1158 0.2189; C 0.8275 0.9918 0.2379; C 0.8682 0.3785 0.0083; C 0.8968 0.1489 0.9730; C 0.4865 0.3779 0.0592; C 0.4759 0.1325 0.0757; C 0.7121 0.4094 0.1855; C 0.9920 0.3143 0.1430; C 0.9265 0.8206 0.1125; C 0.1216 0.9266 0.0795; C 0.2693 0.5983 0.9128; C 0.5161 0.7400 0.9755; C 0.5045 0.9069 0.5999; C 0.7983 0.0009 0.6611; C 0.9786 0.5098 0.8042; C 0.8448 0.8513 0.8911; C 0.2315 0.7376 0.6850; C 0.6273 0.4057 0.7294; C 0.4155 0.2031 0.8435; C 0.0673 0.1081 0.7675; C 0.4305 0.5947 0.8852; C 0.4048 0.8207 0.9234; C 0.4822 0.9794 0.6590; C 0.7638 0.8633 0.6798; C 0.8179 0.5948 0.8370; C 0.8286 0.8402 0.8241; C 0.3083 0.6767 0.7463; C 0.5929 0.5679 0.7097; C 0.3828 0.1535 0.7857; C 0.1848 0.0512 0.8187; C 0.9750 0.2631 0.5863; C 0.2238 0.4086 0.6440; C 0.4995 0.6461 0.3236; C 0.1745 0.5777 0.2695; C 0.6836 0.1669 0.4777; C 0.5476 0.5285 0.5473; C 0.1104 0.8659 0.5112; C 0.7667 0.7598 0.4369; C 0.9307 0.3503 0.3628; C 0.3324 0.0625 0.3997; C 0.1357 0.2579 0.5575; C 0.1106 0.4865 0.5923; C 0.4538 0.5151 0.3432; C 0.1699 0.6480 0.3276; C 0.5202 0.2570 0.5076; C 0.5301 0.5016 0.4827; C 0.0800 0.8136 0.4536; C 0.8849 0.7084 0.4876; C 0.0111 0.3183 0.4232; C 0.2895 0.2258 0.3790; H 0.5246 0.9160 0.1988; H 0.5766 0.9083 0.2747; H 0.3771 0.0168 0.2535; H 0.8122 0.1749 0.2860; H 0.9173 0.9965 0.3242; H 0.7046 0.0734 0.3246; H 0.0252 0.4880 0.9733; H 0.0630 0.3274 0.9371; H 0.1258 0.3099 0.0122; H 0.6594 0.2632 0.9365; H 0.8086 0.1518 0.8852; H 0.8044 0.3245 0.8986; H 0.2322 0.4262 0.0811; H 0.2808 0.5822 0.0730; H 0.3317 0.4562 0.1399; H 0.3836 0.0568 0.0062; H 0.4001 0.2267 0.9837; H 0.5760 0.0600 0.9864; H 0.7710 0.6029 0.1673; H 0.5684 0.6428 0.1915; H 0.6369 0.5967 0.1158; H 0.0001 0.3709 0.2340; H 0.1906 0.2843 0.1966; H 0.0798 0.1776 0.2272; H 0.7845 0.8484 0.0351; H 0.8863 0.6614 0.0652; H 0.9945 0.7537 0.0200; H 0.2026 0.9678 0.1616; H 0.3596 0.8525 0.1135; H 0.2337 0.7803 0.1595; H 0.4623 0.1902 0.1847; H 0.5206 0.1796 0.2590; H 0.9472 0.9691 0.2158; H 0.8234 0.8821 0.2507; H 0.8333 0.4400 0.0487; H 0.7757 0.4435 0.9751; H 0.8851 0.0445 0.9886; H 0.0229 0.1171 0.9547; H 0.4750 0.3890 0.0093; H 0.5683 0.4305 0.0653; H 0.3551 0.1763 0.0991; H 0.5407 0.0220 0.0992; H 0.7463 0.3886 0.2335; H 0.6035 0.3870 0.1866; H 0.0710 0.2333 0.1118; H 0.9833 0.4236 0.1212; H 0.8223 0.8417 0.1450; H 0.0304 0.7319 0.1349; H 0.1647 0.8403 0.0473; H 0.1244 0.0273 0.0536; H 0.2380 0.6433 0.9574; H 0.2725 0.4860 0.9194; H 0.1723 0.6664 0.8824; H 0.4995 0.6405 0.9957; H 0.6425 0.7065 0.9595; H 0.4921 0.8124 0.0120; H 0.6112 0.9063 0.5722; H 0.4001 0.9669 0.5719; H 0.5172 0.7921 0.6098; H 0.7279 0.0703 0.6227; H 0.7705 0.0693 0.6994; H 0.9256 0.9691 0.6471; H 0.9658 0.5198 0.7547; H 0.0236 0.3920 0.8209; H 0.0704 0.5492 0.8120; H 0.7267 0.9103 0.9136; H 0.9212 0.9101 0.8954; H 0.9002 0.7417 0.9161; H 0.2240 0.8501 0.6718; H 0.1097 0.7405 0.6875; H 0.3003 0.6687 0.6487; H 0.6632 0.3748 0.7769; H 0.7253 0.3346 0.7000; H 0.5223 0.3811 0.7254; H 0.3170 0.2194 0.8784; H 0.4292 0.3083 0.8335; H 0.5263 0.1204 0.8634; H 0.0707 0.2081 0.7413; H 0.0946 0.0239 0.7357; H 0.9437 0.1361 0.7864; H 0.5243 0.5252 0.9173; H 0.4614 0.5377 0.8436; H 0.4162 0.9257 0.9088; H 0.2789 0.8515 0.9416; H 0.3624 0.9972 0.6800; H 0.4808 0.0914 0.6472; H 0.7928 0.7980 0.6399; H 0.8460 0.7920 0.7146; H 0.8328 0.5800 0.8868; H 0.7348 0.5436 0.8310; H 0.7651 0.9516 0.8012; H 0.9500 0.7965 0.8011; H 0.2329 0.7461 0.7819; H 0.3085 0.5655 0.7594; H 0.7041 0.5851 0.7109; H 0.5623 0.5926 0.6614; H 0.2795 0.2440 0.7639; H 0.4865 0.1322 0.7530; H 0.1463 0.1331 0.8527; H 0.1798 0.9496 0.8427; H 0.9460 0.3098 0.6305; H 0.9777 0.1512 0.5941; H 0.8769 0.3306 0.5563; H 0.2133 0.3060 0.6636; H 0.1953 0.4805 0.6809; H 0.3497 0.3804 0.6280; H 0.4265 0.7209 0.2868; H 0.6259 0.6074 0.3067; H 0.4836 0.7115 0.3620; H 0.2827 0.5644 0.2400; H 0.0698 0.6478 0.2429; H 0.1721 0.4682 0.2807; H 0.6751 0.1667 0.4285; H 0.7283 0.0519 0.4983; H 0.7736 0.2096 0.4839; H 0.4288 0.5857 0.5697; H 0.6159 0.5973 0.5466; H 0.6108 0.4250 0.5756; H 0.0131 0.8794 0.5464; H 0.1191 0.9733 0.5010; H 0.2232 0.7864 0.5307; H 0.7682 0.8589 0.4091; H 0.6436 0.7873 0.4563; H 0.7953 0.6726 0.4063; H 0.9183 0.4591 0.3403; H 0.8107 0.3491 0.3703; H 0.9999 0.2665 0.3315; H 0.3684 0.0356 0.4472; H 0.4327 0.9931 0.3707; H 0.2312 0.0318 0.3964; H 0.2294 0.1918 0.5900; H 0.1669 0.1969 0.5170; H 0.1202 0.5918 0.5765; H 0.9855 0.5166 0.6115; H 0.4710 0.4531 0.3030; H 0.5377 0.4377 0.3762; H 0.1787 0.7557 0.3142; H 0.0512 0.6747 0.3510; H 0.5321 0.2543 0.5572; H 0.4395 0.2015 0.5045; H 0.4649 0.6083 0.4567; H 0.6507 0.4543 0.4595; H 0.1841 0.7925 0.4211; H 0.9762 0.9028 0.4313; H 0.8455 0.7927 0.5206; H 0.8824 0.6072 0.5130; H 0.0209 0.2081 0.4441; H 0.9332 0.3976 0.4551; H 0.3982 0.2480 0.3780; H 0.2537 0.2490 0.3311"}, "gas": {"Ta(NEt2)5": {"search": "The learned potential OrbMol-v2 relaxed 40 shaken starts, with any groups turned, and no other isomer tried. DFT relaxed the shape that it has in the crystal's start, and the potential's lowest. They ended within 0.3 kJ/mol.", "ligand_atoms_at_bonding_distance": "Ta has 5 N", "dipole_D": 0.09, "structure_Å": "Ta -0.013 -0.008 -0.008; N -1.324 1.283 0.981; N 1.378 -1.250 -0.949; N 0.774 1.623 -0.901; N 0.649 -0.751 1.750; N -1.538 -0.943 -0.917; C -2.490 3.512 0.760; C -2.389 0.861 3.250; C 2.623 -3.431 -0.680; C 2.476 -0.808 -3.198; C 2.466 3.120 0.212; C 0.438 2.505 -3.228; C 2.738 0.070 2.890; C -0.382 -2.470 3.261; C -2.681 -0.053 -2.967; C -2.498 -3.121 -0.120; C -1.252 2.724 1.207; C -2.424 0.658 1.730; C 2.565 -1.919 -0.423; C 1.281 -1.359 -2.412; C 2.191 1.930 -0.715; C 0.040 2.558 -1.748; C 1.215 0.157 2.745; C 0.613 -2.158 2.138; C -2.723 -0.252 -1.449; C -1.599 -2.397 -1.128; H -2.717 3.322 -0.302; H -3.384 3.254 1.348; H -2.316 4.593 0.883; H -1.429 0.529 3.671; H -3.193 0.273 3.721; H -2.542 1.913 3.533; H 3.501 -3.867 -0.177; H 2.706 -3.669 -1.752; H 1.722 -3.932 -0.291; H 2.681 0.238 -2.925; H 2.260 -0.844 -4.277; H 3.393 -1.392 -3.026; H 2.009 4.047 -0.166; H 3.550 3.295 0.296; H 2.068 2.933 1.222; H -0.189 3.196 -3.813; H 1.487 2.801 -3.382; H 0.311 1.489 -3.633; H 3.063 -0.939 3.190; H 3.089 0.774 3.662; H 3.240 0.320 1.942; H -0.116 -1.960 4.200; H -0.393 -3.553 3.466; H -1.400 -2.156 2.984; H -1.831 0.584 -3.255; H -3.607 0.433 -3.315; H -2.584 -1.009 -3.505; H -2.113 -3.001 0.904; H -2.538 -4.198 -0.348; H -3.530 -2.738 -0.140; H -0.369 3.103 0.676; H -1.073 2.943 2.281; H -2.404 -0.424 1.521; H -3.406 1.016 1.352; H 2.605 -1.732 0.657; H 3.489 -1.463 -0.841; H 0.374 -0.820 -2.731; H 1.122 -2.416 -2.714; H 2.679 2.115 -1.694; H 2.684 1.030 -0.307; H 0.154 3.603 -1.388; H -1.035 2.326 -1.654; H 0.747 -0.016 3.737; H 0.935 1.188 2.464; H 0.347 -2.748 1.244; H 1.619 -2.517 2.445; H -2.800 0.728 -0.954; H -3.636 -0.818 -1.181; H -1.958 -2.610 -2.154; H -0.577 -2.798 -1.059"}}}, "run_times": ["r²SCAN single point on a molecule, to choose its spin, in VASP (76 atoms): 66 s on 32 vCPUs (AMD EPYC).", "rev-vdW-DF2 relaxation of a crystal and its cell in VASP (228 atoms): 2,876 s on 32 vCPUs (Intel Xeon).", "single points on a crystal, up to r²SCAN+rVV10, in VASP (228 atoms): 913 s on 32 vCPUs (AMD EPYC).", "single points on a crystal, up to PBE0, in VASP (228 atoms): 3,601 s on 32 vCPUs (Intel Xeon).", "rev-vdW-DF2 single point on a molecule in its crystal's shape, in VASP, 3 runs (76 atoms): 137 to 404 s each on 32 vCPUs (AMD EPYC).", "a search of a molecule's shapes, with the learned potential OrbMol-v2 (76 atoms): 371 s on 8 vCPUs (AMD EPYC).", "rev-vdW-DF2 relaxation of a molecule in VASP, 2 runs (76 atoms): 485 to 1,533 s each on 32 vCPUs (AMD EPYC).", "single points on a molecule, up to r²SCAN+rVV10, in VASP (76 atoms): 538 s on 32 vCPUs (AMD EPYC).", "single points on a molecule, up to PBE0, in VASP (76 atoms): 253 s on 32 vCPUs (AMD EPYC)."]}